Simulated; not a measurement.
{"series": "Loss of iPr-amd from MMe2(iPr-amd) as a radical, in the gas", "what_changes": "the central atom, M", "about": "These values are gathered from the members' own records, and the series may have further members that aren't given here. A pair of members is compared in the methods that have both. The methods disagree on it if two put it in opposite orders, each by more than any stated margin, and it's otherwise too close to tell if one is within that margin. Signs are counted likewise. A percentage is null where the mean size is within the margin. Agreement between methods doesn't show that they're right.", "quantities": [{"quantity": "the reaction's enthalpy at 298 K, in kJ/mol", "methods_and_checks": ["Single points, in Gaussian bases, on PBE0-D3(BJ) structures, with shared vibrational and spin–orbit terms. CCSD(T) is in a triple-zeta basis, with MP2's correction to quadruple zeta. A member may never have been made. The check that follows covers only the members that are marked as within it. On 36 measured main-group bond enthalpies (nearly all to H, halogens or alkyls, and none of them to Ga or In), ωB97M-V is off by a mean of 10 kJ/mol (3.1%), and passes the marks that were set beforehand."], "members": [{"member": "AlMe2(iPr-amd)", "ωB97M-V": 516.9, "PBE0-D3(BJ)": 491.5, "r²SCAN-D4": 483.8, "ωB97M(2)": 514.2, "CCSD(T)": 511.0}, {"member": "GaMe2(iPr-amd)", "ωB97M-V": 414.1, "PBE0-D3(BJ)": 403.1, "r²SCAN-D4": 394.2, "ωB97M(2)": 425.7, "CCSD(T)": 426.3}, {"member": "InMe2(iPr-amd)", "ωB97M-V": 365.9, "PBE0-D3(BJ)": 349.2, "r²SCAN-D4": 339.6, "ωB97M(2)": 374.3, "CCSD(T)": 370.9}], "agreement": {"margin": 4.0, "all methods": {"on_each_member's_sign": {"agree": 3, "disagree": 0}, "on_each_pair's_order": {"agree": 3, "disagree": 0}}, "PBE0-D3(BJ) against ωB97M-V": {"on_each_member's_sign": {"agree": 3, "disagree": 0}, "on_each_pair's_order": {"agree": 3, "disagree": 0}, "mean_difference": -17.7, "mean_absolute_difference_as_percent_of_the_mean_size": 4.1, "mean_absolute_difference_in_changes_between_members_as_percent_of_their_mean_size": 9.5}, "r²SCAN-D4 against ωB97M-V": {"on_each_member's_sign": {"agree": 3, "disagree": 0}, "on_each_pair's_order": {"agree": 3, "disagree": 0}, "mean_difference": -26.4, "mean_absolute_difference_as_percent_of_the_mean_size": 6.1, "mean_absolute_difference_in_changes_between_members_as_percent_of_their_mean_size": 8.7}, "ωB97M(2) against ωB97M-V": {"on_each_member's_sign": {"agree": 3, "disagree": 0}, "on_each_pair's_order": {"agree": 3, "disagree": 0}, "mean_difference": 5.77, "mean_absolute_difference_as_percent_of_the_mean_size": 1.8, "mean_absolute_difference_in_changes_between_members_as_percent_of_their_mean_size": 9.5}, "CCSD(T) against ωB97M-V": {"on_each_member's_sign": {"agree": 3, "disagree": 0}, "on_each_pair's_order": {"agree": 3, "disagree": 0}, "mean_difference": 3.77, "mean_absolute_difference_as_percent_of_the_mean_size": 1.8, "mean_absolute_difference_in_changes_between_members_as_percent_of_their_mean_size": 12.0}}}]}